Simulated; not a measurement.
{"formula": "Dy2ReC2", "space_group": "Pnma", "property": "optical response and colour of a metal", "method": {"name": "r²SCAN", "program": "our DFT code", "known_error": "In our tests on 21 metals, its reflectance near 633 nm missed the measured one by 4 percentage points in the median, but by 19 to 28 in copper, TiN and AuAl₂, and in an earlier test by 38 in VN."}, "notes": ["The spectrum is that of independent particles, without local fields or spin–orbit coupling. The free electrons' damping isn't calculated, but taken as 0.1 eV. The transitions between bands are smeared by 0.1 eV, and their lifetimes, which would smooth peaks and dips, are left out.", "A reflectance is a flat surface's at normal incidence, and the colour is that of its mirror reflection in daylight. They and ε are means over polarisations. The film is free-standing and has that mean ε, and the sunlight is AM1.5G. The sphere is far smaller than the wavelength, and a value for a range is a mean over photon energy. The dip is the lowest clear local minimum from 390 to 750 nm, and its place is only rough.", "The 4f electrons of Dy are held in the core, so every transition from or to them is missing.", "The lowest plasmon is taken as the first energy at which ε₁ rises through zero with an ε₂ under 2, or under 5 if that zero is sharp. The strongest peak of energy loss can lie far higher. Over 8 eV ε₁ often grazes zero, so the plasmon can be many eV wide, and another zero could have counted. Its energy hasn't been tested against measurement.", "The remaining notes are on the crystal's structure and ground state.", "Dy is calculated as trivalent, with its 4f electrons held in the core, so their moment and levels are left out. Its PAW file is pslibrary's, regenerated with an added f projector that was set by agreement with VASP.", "The ground state's values with spin–orbit coupling are our DFT code's without it, plus the changes that VASP finds in r²SCAN, since our DFT code can't add it with our PAW files that hold 4f electrons in the core."], "values": {"unscreened_plasma_energy_of_free_electrons_eV": 2.55, "least_unscreened_plasma_energy_over_polarisations_eV": 2.22, "polarisation_of_plasmon_and_onset": "along a", "lowest_plasmon_eV": 17.28, "interband_onset_eV": null, "reflectance_percent": {"450 nm": 43, "550 nm": 41, "633 nm": 42, "650 nm": 43}, "permittivity_at_633_nm": {"ε1": 5.5, "ε2": 14}, "dip_in_reflectance": {"wavelength_nm": 490, "reflectance_percent": 40}, "interband_ε2": {"0.5 eV": 26, "0.75 eV": 21, "1 eV": 17, "1.25 eV": 15, "1.5 eV": 19, "2 eV": 14, "3 eV": 11, "5 eV": 6.8}, "colour_CIELAB": {"L*": 70, "a*": 2, "b*": -1, "C*": 2}, "sunlight_absorbed_by_an_opaque_piece_percent": 54, "daylight_through_a_10_nm_film_percent": 33, "width_of_hyperbolic_range_eV": 0.0, "absorption_of_a_small_sphere_in_water_um2_per_um3": {"400 to 700 nm": 15, "700 to 1350 nm": 6.6}, "mean_interband_ε2_from_800_to_2500_nm": 19}, "structure": {"cell": {"a": 6.548, "b": 5.106, "c": 9.846}, "sites": [["Dy", "4c", 0.0324, 0.25, 0.2157], ["Dy", "4c", 0.1805, 0.25, 0.5558], ["Re", "4c", 0.2217, 0.25, 0.865], ["C", "4c", 0.321, 0.25, 0.0474], ["C", "4c", 0.4546, 0.25, 0.741]], "relaxed_in": "r²SCAN", "starting_structure": "a calculated one from the Materials Project"}, "ground_state": {"method": "r²SCAN", "program": "our DFT code", "energy_above_hull_meV_per_atom": 0, "magnetic_order_without_4f_moments": "none"}, "notes_on_the_results": {"notes": ["The free electrons' plasma energy is 2.55 eV (2.8 along a, 2.6 along b and 2.2 along c). The plasmon is given for light polarised along a, where the crystal conducts best. That polarisation's ε₁ first rises through zero at 0.54 eV, but with an ε₂ of 24 that is too damped to count as a plasmon. The lowest zero that is sharp, or has little loss, is the plasmon at 17.28 eV.", "For light polarised along a, the ε₂ of the transitions between bands is already over 1 at 0.3 eV, the lowest energy that is looked at, so no onset is given. A clear window, in which it stays under 1 just above the plasmon, is looked for only where the plasmon lies under 5 eV.", "At 633 nm, by axis, ε is 4.2 + 16i along a, 3.8 + 9.3i along b and 8.3 + 17i along c. Depending on the polarisation, it reflects 46% along a, 35% along b and 46% along c, a contrast of 10 points by the unrounded values.", "The absorption of a small sphere of it in water has no strong, clear peak between 0.5 and 5 eV, but rises to 48 μm² per μm³ by 5 eV. The sphere's plasmon needs ε₁ near −3.5 and a small ε₂.", "From 6.31 eV to 8 eV, the highest that is looked at, ε₁ is negative for one polarisation and positive for another, and that is the widest of several such stretches. But to count as hyperbolic it has to be larger in size than ε₂ in both, and no such range is 0.05 eV wide. Within that stretch it comes nearest at 6.96 eV, where ε is 0.23 + 6.5i along a, 0.64 + 4.4i along b and −0.79 + 5.5i along c."]}, "run_times": {"this_property": ["Our DFT code, r²SCAN single point with independent-particle optics (20 atoms, 180 k-points, 158 empty bands): 36 min on 16 vCPUs (AMD EPYC)."]}}